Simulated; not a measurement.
{"formula": "SrO", "space_group": "Fm-3m", "property": "the optical frequencies, with the atoms that move in each", "method": {"name": "lattice dynamics at Γ, starting from the crystal as relaxed in PBE", "program": "our DFT code", "run_in": "PBE", "as_run": ["Our DFT code calculated the vibrations at Γ by perturbation theory in PBE, for the relaxed crystal."], "in_general": "The harmonic frequencies at the zone centre of the primitive cell are calculated in the ground state's own method and magnetic order, for a metal or an insulator. They leave out the longitudinal shift, anharmonicity and the rest of the zone, so they can't show that a crystal is stable. Against 15 or more crystals' measurements, r²SCAN's and HSE06's highest frequency was typically 2 or 3% off, more if soft. Our DFT code gives the force constants, or VASP the forces on displaced atoms, from which our own scripts take them. The scripts impose the crystal's symmetry and the acoustic sum rule, and find the modes."}, "notes": ["Our DFT code calculated the vibrations at Γ by perturbation theory in PBE, for the relaxed crystal."], "values": {"lowest_optical_vibration_at_Γ_in_cm⁻¹": 189, "highest_vibration_at_Γ_without_the_longitudinal_shift_in_cm⁻¹": 189}, "structure": {"cell": {"a": 5.195}, "sites": [["Sr", "4a", 0, 0, 0], ["O", "4b", 0.5, 0.5, 0.5]], "relaxed_in": "PBE", "starting_structure": "a measured one from the Crystallography Open Database"}, "notes_on_the_results": {"notes": ["Optical vibrations at Γ in cm⁻¹: 189 (×3). Its kinetic energy is 85% O and 15% Sr. In a polar crystal these are the transverse frequencies.", "Each element's frequency in cm⁻¹, if one of its atoms moved in every primitive cell, all in step, with the other atoms held, as a root mean square over sites and directions: Sr 74 and O 174. That leaves out the forces between an atom and its own copies, the nearest 3.7 Å away, so an atom that moved alone could be far faster. The root mean square of all the frequencies at Γ, with the three acoustic ones as zero, is 134 cm⁻¹."]}, "run_times": {"this_calculation": ["Our DFT code, PBE DFPT Γ-point phonons with their ground state (2 atoms, 6×6×6 k-mesh): 1 s on 4 vCPUs (Intel Xeon)."]}}